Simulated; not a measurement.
{"film": "amorphous In–Ga–Zn oxide (In:Ga:Zn = 5:1:3)", "defect": "an oxygen vacancy", "method": "Plane-wave PAW DFT in VASP 6.6.1, with the potentials In_d, Ga_d_GW, Zn, O and H, at 450 eV, in a periodic amorphous cell of about 72 metal atoms, made self-consistent at the one k-point (¼, ¼, ¼). Each run begins with a rough one in PBEsol, which in a charged cell gives a BRMIX warning, as it starts from neutral atoms. Every run is a single point at a structure that r²SCAN relaxed in our DFT code, in a cell that a learned potential had quenched. A defect's structure is a minimum from a search about one site. It needn't be the lowest there, nor its charge the stable one. The cell has one defect for about 100 O, and a uniform background cancels any charge. Its O are matched to the perfect film's by the least movement, which also names any vacant site, and a distance from the defect is from the nearest of that site and its H. r²SCAN and LAK are meta-GGAs, and HSE06 is a screened hybrid. A shift is a core electron's binding energy, as XPS sees it, less its element's mean in the perfect cell. An initial-state shift has no hole, and is that of the depth of r²SCAN's 1s level, for the metals too. A shift with the hole comes from the cost in total energy of taking an electron from one atom's O 1s, In 3d, Ga 2p or Zn 2p shell and out of the cell, while the valence electrons relax, without spin, and the atoms and the other core electrons are held. That cost less the 1s level's depth is set against its mean over eight O, or two atoms of that metal, drawn at random from the perfect cell, and the difference is added to the initial-state shift. A defect's cell is aligned with the perfect one on the levels of the half of the atoms that lie furthest from the defect. The atoms described are any hydroxyl's O, the nearest metal to any H on metal and, where electrons are trapped, the nearby metal or pair of metals whose spheres gain most s electrons in r²SCAN. Beside an H, those must also match the metals that hold the electrons in our DFT code. If that leaves no O or no metal, the most changed one is added, which is that within 4 Å whose 1s level the defect moves most, up or down. In, Ga and Zn count as bonded to O within 2.65, 2.35 and 2.5 Å, and to H within 2.45, 2.2 and 2.25, and H to O within 1.3.", "film's_making": "The film is modelled by 6 cubic, periodic and stoichiometric cells of 168 atoms, with no surface and no hydrogen of their own. A learned potential cooled each from a melt, at 10 K/ps from 1,900 to 700 K, at no pressure. 2 more of this film's cells were dropped for beginning to crystallise. r²SCAN relaxed the cells to zero pressure, though a cube keeps a shear stress of about 1 GPa, and aged them: it put a vacancy (neutral, and +2) or a proton at each O, or a hydride beside each metal atom, relaxed, undid that and relaxed again, and kept any form that was over 0.04 eV lower with no O–O or metal–metal bond. A wider search can still find lower ones. A sputtered or ALD film isn't made so, and its structure may differ.", "known_errors": "An initial-state shift can have the wrong sign beside a defect: in our first 450 or so defects, r²SCAN's hole added 0.4 to 1.0 eV at a hydroxyl, and took 0.3 to 1.0 eV from a metal with trapped electrons, 0.2 ± 0.1 from a hydride's metal and 0.1 ± 0.2 from an O beside a vacancy. Beside a charged defect that was alone, with no free carriers, the shifts would be roughly 0.2 eV higher for each positive charge and lower for each negative one, which can be 100% of them, and that isn't added. The few drawn atoms leave the zero of the shifts with a hole unsure by about 0.04 eV, or 8% of a shift of 0.5 eV. In five defects' cells, a cutoff of 600 eV or four k-points moved r²SCAN's shifts by at most 0.01 eV, or 2% of their mean size. Between gases, such shifts were within about 5% of those of PySCF with all electrons, though each metal had only two or three gases. No larger cell was tried, and no second code has repeated a film.", "lab_check": "Against hydroxyls' measured O 1s shifts in eight crystalline hydroxides and oxyhydroxides, r²SCAN's were 14% (0.16 eV) off on average, mostly too small, which passes our bar of 25%. LAK's and HSE06's were 12% off. In amorphous InGaZnO₄, ZnGa₂O₄ and ZnAl₂O₄, seven separations of O 1s from a metal's line, less the same in that metal's own oxide, were 92% (0.23 eV) off in r²SCAN, which misses that bar, though the sources themselves scatter by 0.1 to 0.3 eV. The shifts of metal–metal bonds in GaSe and InSe had the right sign and were 33% too small, but are too few for a test. No shift at a vacancy or a hydride was checked.", "series": "XPS shifts: oxygen vacancies in amorphous In–Ga–Zn oxide (In:Ga:Zn = 5:1:3)", "cell": {"name": "cell 3, site 114", "atoms_with_no_defect": "In40 Ga8 Zn24 O96", "side_Å": 12.96, "film's_density_g/cm³": 6.31}, "charge": "0", "metals_about_the_vacant_site_in_the_perfect_film": "In3Zn", "atoms_within_4_Å_of_the_defect_or_described_below,_by_their_numbers_in_this_cell,_xyz_in_Å": "the vacant site: 0.00 0.00 0.00; In 18: 1.58 -0.50 0.34; O 123: -1.56 -0.45 -0.64; In 30: -0.13 1.91 -0.24; Zn 57: -1.15 -1.84 0.55; In 16: -0.83 -0.36 -2.55; O 81: 0.57 -2.68 0.60; O 93: 0.96 -1.35 -2.29; O 97: -0.11 1.59 -2.50; O 109: -2.25 2.18 0.26; O 126: -0.21 2.12 2.50; O 73: 3.04 0.57 -1.19; O 155: 1.64 2.99 0.20; O 79: -1.31 -1.96 2.61; In 27: -3.46 0.41 -0.60; O 82: 2.69 -1.19 1.98; In 3: -2.30 1.70 2.31; Zn 48: 2.64 -0.42 -2.80; O 120: -3.53 0.03 1.65; O 164: -2.82 1.15 -2.50; O 108: -2.93 -2.68 0.39", "about_this_form": ["In r²SCAN this form's highest filled level lies 0.3 to 0.7 eV under the conduction edge. ", "Zn 57 gains under 0.2 e of Bader charge in our DFT code's r²SCAN, or a tenth of the two trapped electrons, so it isn't counted as sharing them."], "atoms": [{"line": "O 1s of atom 108", "is": "the most changed O within 4 Å", "neighbours_(and_how_many_O_each_metal_has)": "Ga at 1.86 Å (4 O), Zn at 1.98 Å (4 O), In at 2.19 Å (6 O), In at 2.21 Å (5 O)", "from_the_defect_Å": 3.99, "in_the_perfect_film": "Ga at 1.89 Å (5 O), Zn at 2.06 Å (5 O), In at 2.10 Å (6 O), In at 2.12 Å (5 O)", "moved_from_there_Å": 0.22, "initial-state_shift_in_r²SCAN_eV": 0.46, "of_which_the_change_from_the_perfect_film_eV": 0.5, "shift_with_the_hole_eV": {"r²SCAN": 0.57, "LAK": 0.55, "HSE06": 0.59}}, {"line": "In 3d of atom 18", "is": "a metal with a share of the trapped electrons", "neighbours": "O at 2.10, 2.37 and 2.41 Å; nearest metal In at 3.01 Å", "from_the_defect_Å": 1.69, "in_the_perfect_film": "O at 2.12, 2.15, 2.22, 2.27, 2.31 and 2.44 Å; nearest metal Zn at 3.11 Å", "moved_from_there_Å": 0.62, "s_electrons_gained_in_r²SCAN": 0.24, "initial-state_shift_in_r²SCAN_eV": 0.72, "of_which_the_change_from_the_perfect_film_eV": 0.38, "shift_with_the_hole_eV": {"r²SCAN": -0.04, "LAK": 0.0, "HSE06": -0.06}}, {"line": "Zn 2p of atom 57", "is": "a metal that gains s electrons but holds little of the trapped ones", "neighbours": "O at 1.88, 1.92, 1.98 and 2.06 Å; nearest metal In at 2.99 Å", "from_the_defect_Å": 2.23, "in_the_perfect_film": "O at 2.01, 2.06, 2.06, 2.06 and 2.11 Å; nearest metal In at 3.06 Å", "moved_from_there_Å": 0.2, "s_electrons_gained_in_r²SCAN": 0.06, "initial-state_shift_in_r²SCAN_eV": 0.22, "of_which_the_change_from_the_perfect_film_eV": 0.33, "shift_with_the_hole_eV": {"r²SCAN": 0.11, "LAK": 0.08, "HSE06": 0.09}}], "other_atoms_within_4_Å": {"columns": "the atom (and its neighbours), its distance from the defect in Å, its initial-state shift in r²SCAN, and the change in that from the perfect film, in eV", "rows": ["O 123 (In2Zn, was In2GaZn) 1.75 0.09 0.12", "In 30 (4 O, was 5 O) 1.93 0.62 0.47", "In 16 (5 O) 2.70 0.17 -0.06", "O 81 (In3Zn) 2.80 0.13 0.06", "O 93 (In2Zn, was In3Zn) 2.83 -0.14 -0.20", "O 97 (In4) 2.96 0.13 -0.01", "O 109 (In4) 3.14 0.22 -0.03", "O 126 (In2Ga) 3.28 -0.18 -0.01", "O 73 (In3Zn) 3.32 0.19 0.02", "O 155 (In3) 3.42 -0.15 -0.11", "O 79 (In2Zn2) 3.51 0.43 0.18", "In 27 (6 O) 3.53 -0.01 0.02", "O 82 (In3) 3.55 -0.19 0.08", "In 3 (5 O) 3.68 -0.23 -0.04", "Zn 48 (4 O) 3.87 0.04 -0.17", "O 120 (In4) 3.89 0.52 0.00", "O 164 (In4, was In3) 3.94 0.20 0.21"]}, "initial-state_shifts_in_r²SCAN_of_the_cell's_95_O": {"mean_change_from_the_perfect_film_of_the_13_within_4_Å_eV": 0.06, "greatest_eV": {"here": 0.97, "at_the_same_sites_in_the_perfect_film": 0.79}, "number_over_+0.8_eV": {"here": 1, "at_the_same_sites_in_the_perfect_film": 0}}, "mean_seconds_for_one_hole_on_16_vCPUs,_with_the_last_two_starting_from_r²SCAN's_orbitals": {"the start in PBEsol": 298, "r²SCAN": 460, "LAK": 626, "HSE06": 2796}, "run_times": ["r²SCAN ground state, with core levels and field gradients, in VASP, 2 runs (167 to 168 atoms): 543 to 597 s each on 16 vCPUs (Intel Xeon).", "single points with a core hole in r²SCAN, then LAK, then HSE06, in VASP, 3 runs (167 atoms): 3,593 to 4,879 s each on 16 vCPUs (AMD EPYC, Intel Xeon).", "LAK ground state, with core levels and field gradients, in VASP (167 atoms): 611 s on 16 vCPUs (Intel Xeon).", "HSE06 ground state, with core levels and field gradients, in VASP (167 atoms): 3,626 s on 16 vCPUs (AMD EPYC)."]}